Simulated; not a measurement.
{"formula": "Ba2SrHf2O7", "space_group": "I4/mmm", "property": "dielectric response", "method": {"name": "r²SCAN perturbation theory, at 0 K", "program": "dft", "known_error": "In our tests against measurements, in r²SCAN, electronic permittivities under 5, in transition metals' compounds, were typically 10% off (4 crystals), and static ones over 40 were from 6 to 130% too high, the largest worst (8, mostly measured at room temperature)."}, "notes": ["The indices and the reflectance, at normal incidence, hold well below the gap and above the vibrations, and the polarisability is by Clausius and Mossotti's relation. A single permittivity is a mean over directions, and the single index and the reflectance follow from the mean electronic permittivity. The principal indices are listed lowest first, and the birefringence is their spread.", "Tensors have x along a and y in the plane of a and b, and a Born tensor is that of the atom at its site's listed position, with a row for each direction of the field. An element's sites are numbered in the structure's order.", "The listed frequencies are harmonic, at Γ and transverse, with each degenerate set given once. Stability away from Γ wasn't calculated.", "The values leave out spin–orbit coupling.", "The remaining notes are on the crystal's structure and ground state.", "The gap in r²SCAN is typically 20 to 30% too narrow, by our tests."], "structure": {"cell": {"a": 4.145, "c": 21.689}, "sites": [["Ba", "4e", 0, 0, 0.1856], ["Sr", "2a", 0, 0, 0], ["Hf", "4e", 0, 0, 0.4048], ["O", "2b", 0, 0, 0.5], ["O", "4e", 0, 0, 0.3082], ["O", "8g", 0, 0.5, 0.093]], "relaxed_in": "r²SCAN", "starting_structure": "a calculated one from the Alexandria database"}, "values": {"static_permittivity": 76.5, "electronic_permittivity": 4.07, "ionic_permittivity": 72.4, "refractive_index": 2.02, "principal_refractive_indices": [2.014, 2.014, 2.027], "birefringence": 0.013, "reflectance_below_the_gap": 0.114, "electronic_polarisability_Å3_per_formula_unit": 22.5, "static_permittivity_tensor": [[102, 0, 0], [0, 102, 0], [0, 0, 25.7]], "electronic_permittivity_tensor": [[4.06, 0, 0], [0, 4.06, 0], [0, 0, 4.11]], "born_charges_e": [{"site": "Ba", "mean": 2.67, "tensor": [[2.56, 0, 0], [0, 2.56, 0], [0, 0, 2.89]]}, {"site": "Sr", "mean": 2.57, "tensor": [[2.56, 0, 0], [0, 2.56, 0], [0, 0, 2.59]]}, {"site": "Hf", "mean": 5.54, "tensor": [[5.63, 0, 0], [0, 5.63, 0], [0, 0, 5.36]]}, {"site": "O1", "mean": -2.76, "tensor": [[-1.84, 0, 0], [0, -1.84, 0], [0, 0, -4.6]]}, {"site": "O2", "mean": -2.62, "tensor": [[-2.14, 0, 0], [0, -2.14, 0], [0, 0, -3.6]]}, {"site": "O3", "mean": -2.74, "tensor": [[-4.46, 0, 0], [0, -1.95, 0], [0, 0, -1.82]]}], "infrared_active_frequencies_cm-1": [39, 96, 112, 148, 168, 202, 236, 258, 469, 560, 741], "permittivity_that_each_adds": [46.7, 8.49, 3.49, 0.04, 2.89, 6.3, 0.04, 3.21, 0.41, 0.84, 0.05], "other_optical_frequencies_cm-1": [60, 108, 131, 159, 199, 210, 222, 238, 399, 537, 553], "highest_polar_longitudinal_frequency_cm-1": 771}, "ground_state": {"method": "r²SCAN", "program": "dft", "energy_above_hull_meV_per_atom": 36, "magnetic_order": "none"}, "notes_on_the_results": {"notes": ["Of the 72.4 that the ions add to the mean permittivity, 46.7 comes from the vibration at 39 cm⁻¹ (kinetic energy 81% Sr and 13% O), 8.49 from that at 96 cm⁻¹ (61% Ba, 20% Hf and 19% O) and 6.30 from that at 202 cm⁻¹ (77% O and 20% Hf). The polar vibrations' mean frequency, weighted by what each adds and taken over inverse squares, is 47 cm⁻¹.", "The lowest optical vibration's kinetic energy is 81% Sr and 13% O, and the highest one's 99% O.", "The structure's symmetry forbids piezoelectricity."]}, "run_times": {"this_property": ["r²SCAN DFPT Γ-point phonons, permittivity and Born charges with their ground state (12 atoms, 64 k-points, further k-points of its own for the field's response): 40 s on 16 vCPUs (Intel Xeon)."]}}